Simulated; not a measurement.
{"material": "amorphous SiO₂/largely crystalline HfO₂ with an oxide layer of 50% Al and 50% Ti, at 3.6×10¹⁴ cations/cm²", "family": "thinner and thicker dipole layers between amorphous silica and largely crystalline hafnia", "design": {"dopant": "Al", "codopant": "Ti", "share": 50, "cations": 4}, "added_cations_1e14_per_cm2": {"Al": 1.81, "Ti": 1.81}, "method": "Learned potentials made this structure. NEP89 quenched the two films, and PET-MAD relaxed them, and then, with every mass set to 25 u, melted the middle of the stack at 5000 K, held it at 3200 K for 4.5 ps, cooled it to 1400 K in 9 ps and then to 100 K, and relaxed it. r²SCAN at 500 eV (PAW, Γ point, dipole correction) then relaxed it for up to 12 steps, towards 0.12 eV/Å. Atoms tagged 0 stayed where the potentials put them, and those tagged 2 moved as one body. The undoped stacks' and crystalline oxides' values were calculated beforehand in the DFT code, with the same PAW files. A threshold shift is the vacuum step of a blank, which is the same stack with a layer of HfO₂, less this stack's. The blank's layer has as many cations as this one. What HSE06 adds to the blank is taken from a blank with eight. No cell was tested for whether bonds still join the silica to the hafnia.", "check_against_measurements": "At this dose the method failed its check. With La, Al and Y, mean shifts from the blank were 0.165 V off, where predicting no shift gives 0.166, though the three came out in the measured order. From the stack with no layer, which wasn't the check's zero, they were 0.05 V off. The measured values were interpolated or scaled from other doses, and the other elements and quantities are unchecked at this one. Measured with Al alone, in other stacks: +40 mV for each 10¹⁴/cm² (Suarez-Segovia et al., IEEE Electron Device Letters), and +0.12 V for 0.56 nm of its oxide (Zheng et al., IEEE Transactions on Electron Devices, 2022). Measured with Ti alone, in other stacks: about +0.25 V for 1 nm of its oxide (Maeng et al., Applied Physics Letters 96, 082905, 2010).", "limits": "There is no silicon channel, gate metal or fixed charge, and the layer was put at the interface by hand. The potentials have no explicit long-range electrostatics. PET-MAD's energies favour large dipoles more than r²SCAN's do, so it probably exaggerates differences between layers. The slab's free faces can set its gap. The melt's height is fixed by an assumed volume for each oxide, which the added thickness mostly repeats.", "note": "This is one small glass. Its step scatters from glass to glass by 0.6 to 1.2 V, depending on the layer, so only the mean of many is a prediction. A state's shares are as the DFT code divides it among the atoms, and another division would give other shares.", "zero_of_the_shifts": "The blank only adds HfO₂ to HfO₂, which should shift nothing, yet its vacuum step lies 0.21 ± 0.05 V from that of the stack with no layer, for an unknown cause. So the zero of these shifts is unsure by about that much, and those from the blank were mostly more negative than the measured ones.", "threshold_shift_of_all_cells_V": {"mean": 0.027, "standard_error": 0.071, "cells": 127, "mean_from_the_stack_with_no_layer": 0.244}, "r2SCAN": {"vacuum_step_hafnia_less_silica_eV": -2.698, "slab_gap_eV": 3.198, "highest_filled_state_shares": {"O": 0.95, "Si": 0.0, "Hf": 0.04, "Ti": 0.01, "Al": 0.0}, "lowest_empty_state_shares": {"O": 0.22, "Si": 0.0, "Hf": 0.06, "Ti": 0.72, "Al": 0.0}, "threshold_shift_V": 0.82, "largest_force_left_eV_per_angstrom": 0.064, "dopants": {"Al": {"effective_coordination_number": 3.96, "oxygen_bond_angstrom": 1.806, "share_of_its_oxygens_on_Si": 0.33, "share_of_its_oxygens_on_Hf": 0.78}, "Ti": {"effective_coordination_number": 4.08, "oxygen_bond_angstrom": 1.845, "share_of_its_oxygens_on_Si": 0.22, "share_of_its_oxygens_on_Hf": 0.78}}, "Si_O_Si_bridges": 43, "oxygens_on_one_Si": 10, "O_O_bonds": 0}, "structure_from_the_learned_potentials": {"cell_angstrom": [10.5, 10.5, 28.0], "elements": "O Si Si O O Si Si O O Si O O O O O O Si Si O O O O O Si O O O O O Si O O Si Si Si O O O O O Si O Si O O Si O Si O O O O O O Si Si Si O Si O Si O O O O O Si Si Si O O O O O Hf O O O O O Hf O Hf O Hf O O O O Hf O O O O O Hf O Hf Hf O Hf O O Hf Hf O O O O Hf O O Hf O O Hf Hf O Hf Hf O Hf Hf O O O Hf O O O O Hf O Hf O O Hf Hf O O O O O O O O O O Ti Al O O Al O Ti", "tags": "10001001011011011111001100001111101001110010110010011001110010110010011122221221212122121122222112222121121211221221121211111121211221122211111111111111111", "positions_angstrom": [[1.609, 5.225, 10.002], [0.858, 0.258, 6.714], [0.683, 7.931, 6.366], [0.767, 7.976, 7.997], [9.69, 2.805, 13.069], [5.648, 7.048, 6.621], [1.409, 3.101, 6.779], [5.956, 5.721, 13.914], [6.904, 7.275, 5.569], [3.322, 2.868, 12.452], [10.305, 9.736, 12.629], [8.52, 2.298, 8.242], [4.786, 3.551, 12.742], [5.598, 0.236, 11.806], [2.857, 6.079, 8.086], [3.399, 1.259, 12.764], [3.872, 7.655, 11.927], [5.539, 4.166, 14.039], [9.442, 7.661, 11.166], [3.453, 9.235, 12.087], [10.346, 3.455, 6.521], [1.143, 9.414, 5.832], [5.043, 10.135, 14.191], [9.492, 9.269, 11.337], [4.306, 6.373, 5.965], [8.108, 4.556, 7.02], [7.948, 8.412, 7.653], [8.141, 2.042, 5.769], [8.064, 10.027, 11.384], [7.61, 2.582, 9.557], [9.143, 2.675, 17.074], [1.845, 8.121, 9.972], [6.564, 6.948, 13.065], [8.178, 8.204, 6.033], [6.689, 10.493, 10.7], [1.36, 10.481, 8.237], [1.685, 6.778, 5.838], [2.975, 3.117, 10.861], [6.304, 9.326, 9.638], [5.443, 7.718, 12.216], [8.206, 0.493, 6.322], [6.148, 6.028, 7.769], [9.708, 3.409, 11.591], [6.993, 0.261, 7.417], [3.081, 6.846, 13.08], [4.335, 10.442, 12.743], [1.627, 2.932, 8.366], [8.802, 3.104, 6.845], [10.208, 9.762, 9.967], [5.395, 8.51, 7.35], [6.852, 3.969, 9.271], [0.451, 2.931, 10.685], [7.472, 6.241, 11.942], [9.749, 0.4, 6.836], [2.838, 5.842, 6.492], [1.71, 3.577, 9.922], [8.726, 6.232, 10.948], [9.658, 5.025, 11.468], [6.639, 9.308, 8.086], [1.596, 1.596, 6.146], [2.681, 7.249, 14.605], [2.412, 4.269, 6.206], [7.188, 8.115, 14.014], [6.654, 1.338, 9.818], [9.667, 7.594, 5.843], [8.064, 9.692, 5.328], [2.444, 6.586, 9.601], [0.899, 9.18, 9.088], [7.376, 5.182, 8.338], [8.334, 6.032, 9.362], [1.785, 8.589, 14.604], [3.742, 6.772, 10.562], [4.568, 6.489, 20.861], [4.238, 8.239, 22.672], [3.089, 9.989, 22.246], [7.047, 4.739, 22.626], [8.467, 4.955, 18.18], [9.491, 8.242, 22.669], [7.089, 9.992, 20.666], [1.377, 3.648, 16.527], [0.426, 1.239, 21.14], [2.031, 5.909, 15.238], [5.682, 4.738, 21.148], [9.03, 10.263, 17.396], [3.092, 2.989, 22.244], [1.794, 4.744, 22.622], [2.284, 3.468, 13.535], [7.095, 6.483, 20.664], [3.204, 1.252, 19.005], [7.43, 10.019, 18.573], [4.565, 2.989, 20.853], [4.564, 9.992, 20.862], [9.817, 6.493, 20.856], [1.793, 1.239, 22.612], [9.49, 4.744, 22.672], [2.229, 9.939, 18.498], [6.026, 4.682, 19.051], [8.345, 6.49, 22.249], [5.68, 1.241, 21.151], [9.488, 1.235, 22.668], [8.344, 2.99, 22.254], [5.823, 6.382, 17.096], [1.84, 2.993, 20.66], [2.061, 3.038, 18.472], [4.916, 4.478, 17.257], [7.096, 2.99, 20.668], [5.816, 0.893, 19.012], [9.816, 2.993, 20.864], [0.719, 1.458, 18.606], [0.284, 9.849, 14.506], [9.81, 9.989, 20.851], [7.049, 8.239, 22.618], [10.082, 4.632, 16.859], [1.84, 9.986, 20.659], [1.844, 6.489, 20.66], [7.629, 3.003, 18.562], [7.157, 6.477, 18.61], [4.234, 1.244, 22.672], [4.825, 8.287, 17.105], [3.092, 6.488, 22.247], [3.266, 5.052, 18.273], [8.701, 2.573, 14.718], [1.83, 6.472, 18.572], [8.422, 8.039, 18.418], [0.756, 4.641, 18.998], [0.986, 9.947, 16.952], [0.431, 4.743, 21.145], [8.407, 2.748, 10.92], [1.797, 8.241, 22.616], [8.293, 1.275, 19.13], [0.764, 8.336, 19.04], [8.344, 9.989, 22.248], [7.046, 1.244, 22.627], [10.023, 8.468, 17.242], [5.928, 8.266, 19.0], [4.237, 4.735, 22.667], [0.43, 8.243, 21.141], [5.678, 8.24, 21.148], [0.314, 6.544, 17.219], [3.642, 2.802, 17.203], [10.34, 1.189, 15.353], [9.587, 8.601, 15.345], [7.816, 0.617, 14.537], [3.162, 8.037, 18.302], [9.294, 4.488, 15.17], [4.344, 4.281, 15.249], [6.108, 2.764, 17.281], [6.432, 9.577, 16.684], [6.758, 9.76, 14.768], [2.436, 4.223, 15.077], [6.802, 3.283, 14.481], [3.997, 7.609, 15.501], [10.151, 1.108, 17.15], [3.87, 10.196, 17.161], [4.588, 1.29, 17.742]]}, "structure_after_r2SCAN": {"cell_angstrom": [10.5, 10.5, 28.0], "elements": "O Si Si O O Si Si O O Si O O O O O O Si Si O O O O O Si O O O O O Si O O Si Si Si O O O O O Si O Si O O Si O Si O O O O O O Si Si Si O Si O Si O O O O O Si Si Si O O O O O Hf O O O O O Hf O Hf O Hf O O O O Hf O O O O O Hf O Hf Hf O Hf O O Hf Hf O O O O Hf O O Hf O O Hf Hf O Hf Hf O Hf Hf O O O Hf O O O O Hf O Hf O O Hf Hf O O O O O O O O O O Ti Al O O Al O Ti", "tags": "10001001011011011111001100001111101001110010110010011001110010110010011122221221212122121122222112222121121211221221121211111121211221122211111111111111111", "positions_angstrom": [[1.571, 5.215, 9.987], [0.858, 0.258, 6.714], [0.683, 7.931, 6.366], [0.767, 7.976, 7.997], [9.644, 2.667, 13.054], [5.648, 7.048, 6.621], [1.409, 3.101, 6.779], [5.916, 5.525, 13.927], [6.904, 7.275, 5.569], [3.264, 2.774, 12.391], [10.299, 9.616, 12.65], [8.52, 2.298, 8.242], [4.738, 3.414, 12.712], [5.589, 0.136, 11.834], [2.857, 6.079, 8.086], [3.319, 1.159, 12.652], [3.843, 7.543, 11.892], [5.488, 3.971, 14.025], [9.388, 7.624, 11.173], [3.433, 9.122, 12.04], [10.346, 3.455, 6.521], [1.143, 9.414, 5.832], [4.879, 10.06, 14.184], [9.476, 9.225, 11.335], [4.306, 6.373, 5.965], [8.108, 4.556, 7.02], [7.948, 8.412, 7.653], [8.141, 2.042, 5.769], [8.07, 10.026, 11.409], [7.599, 2.577, 9.549], [9.028, 2.286, 17.081], [1.831, 8.103, 9.975], [6.502, 6.784, 13.102], [8.178, 8.204, 6.033], [6.69, 10.474, 10.714], [1.36, 10.481, 8.237], [1.685, 6.778, 5.838], [2.961, 3.095, 10.817], [6.326, 9.312, 9.644], [5.396, 7.575, 12.262], [8.206, 0.493, 6.322], [6.148, 6.028, 7.769], [9.703, 3.365, 11.604], [6.993, 0.261, 7.417], [3.022, 6.681, 12.991], [4.267, 10.356, 12.69], [1.627, 2.932, 8.366], [8.802, 3.104, 6.845], [10.209, 9.742, 9.986], [5.395, 8.51, 7.35], [6.852, 3.969, 9.271], [0.448, 2.913, 10.695], [7.458, 6.154, 11.984], [9.749, 0.4, 6.836], [2.838, 5.842, 6.492], [1.688, 3.572, 9.905], [8.71, 6.175, 10.98], [9.657, 4.986, 11.538], [6.639, 9.308, 8.086], [1.596, 1.596, 6.146], [2.727, 7.056, 14.54], [2.412, 4.269, 6.206], [7.074, 7.945, 14.1], [6.645, 1.335, 9.858], [9.667, 7.594, 5.843], [8.064, 9.692, 5.328], [2.418, 6.569, 9.581], [0.899, 9.18, 9.088], [7.376, 5.182, 8.338], [8.342, 5.992, 9.391], [1.86, 8.407, 14.586], [3.745, 6.717, 10.505], [4.461, 6.051, 20.83], [4.131, 7.8, 22.641], [2.982, 9.551, 22.215], [6.94, 4.301, 22.595], [8.352, 4.53, 18.231], [9.384, 7.804, 22.638], [6.982, 9.554, 20.635], [1.325, 3.388, 16.482], [0.318, 0.801, 21.108], [2.108, 5.743, 15.262], [5.575, 4.3, 21.116], [8.916, 9.835, 17.345], [2.985, 2.55, 22.212], [1.687, 4.306, 22.591], [2.217, 3.356, 13.476], [6.988, 6.045, 20.633], [3.098, 0.839, 18.976], [7.325, 9.6, 18.535], [4.458, 2.551, 20.822], [4.457, 9.554, 20.83], [9.709, 6.054, 20.825], [1.686, 0.801, 22.581], [9.383, 4.306, 22.641], [2.094, 9.524, 18.455], [5.911, 4.241, 19.032], [8.238, 6.051, 22.218], [5.573, 0.803, 21.12], [9.381, 0.797, 22.636], [8.236, 2.552, 22.223], [5.666, 5.963, 17.104], [1.733, 2.555, 20.629], [1.973, 2.625, 18.428], [4.804, 4.038, 17.25], [6.988, 2.552, 20.637], [5.709, 0.493, 18.997], [9.709, 2.555, 20.833], [0.616, 1.042, 18.543], [0.276, 9.55, 14.518], [9.703, 9.551, 20.82], [6.942, 7.801, 22.587], [9.966, 4.226, 16.912], [1.733, 9.548, 20.628], [1.737, 6.051, 20.628], [7.507, 2.569, 18.542], [7.037, 6.047, 18.58], [4.127, 0.806, 22.641], [4.734, 7.891, 17.087], [2.985, 6.05, 22.216], [3.161, 4.587, 18.304], [8.623, 2.307, 14.655], [1.73, 6.042, 18.533], [8.282, 7.598, 18.289], [0.642, 4.205, 18.98], [0.872, 9.534, 16.91], [0.324, 4.305, 21.114], [8.4, 2.75, 10.908], [1.69, 7.803, 22.585], [8.194, 0.841, 19.099], [0.655, 7.907, 19.004], [8.236, 9.55, 22.217], [6.939, 0.805, 22.596], [9.922, 8.044, 17.16], [5.828, 7.85, 18.985], [4.129, 4.297, 22.636], [0.322, 7.805, 21.11], [5.571, 7.802, 21.116], [0.216, 6.12, 17.197], [3.542, 2.358, 17.147], [10.25, 0.871, 15.35], [9.627, 8.19, 15.256], [7.664, 0.396, 14.605], [3.043, 7.587, 18.211], [9.164, 4.188, 15.23], [4.287, 4.004, 15.244], [6.005, 2.342, 17.246], [6.247, 9.315, 16.704], [6.549, 9.578, 14.786], [2.361, 4.032, 15.049], [6.734, 3.06, 14.456], [4.109, 7.41, 15.342], [9.997, 0.716, 17.126], [3.715, 9.765, 17.163], [4.482, 0.85, 17.704]]}, "run_times": ["melt and quench of 2 cells with the learned potential PET-MAD, 64 runs (155 atoms): 1,878 to 4,129 s each on 4 vCPUs (AMD EPYC, Intel Xeon).", "r²SCAN relaxation, 128 runs (155 atoms): 105 to 705 s each on 16 vCPUs (AMD EPYC, Intel Xeon).", "HSE06 single point, 4 runs (155 atoms): 358 to 824 s each on 16 vCPUs (AMD EPYC, Intel Xeon)."]}